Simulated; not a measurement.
{"formula": "TlInTe2", "space_group": "I4/mcm", "property": "relaxed structure and ground state", "method": {"name": "BEEF-vdW", "program": "VASP 6.6.1", "in_general": "The crystal is relaxed with density functional theory in VASP, a plane-wave PAW code, using BEEF-vdW, a nonlocal van der Waals functional that was trained on molecules, solids and surfaces, with spin. DFT starts from a learned potential's guess (PET-MAD or PET-OMat) where that lies near the starting structure, and from the starting structure too where the guess goes far. A few collinear magnetic orders are tried wherever a moment survives, and the relaxation keeps the starting symmetry unless such an order lowers it. All this is at 0 K, for perfectly ordered crystals, without zero-point energy, spin–orbit coupling or a Hubbard U. VASP gives the energies, forces and stresses, and our own optimiser moves the atoms and the cell, with the stress corrected for the finite cutoff.", "caveats": ["Spin–orbit coupling, which is left out, may narrow or close this gap. In our tests on 202 insulators with thallium, pooled over methods from PBE and r²SCAN to hybrids and G₀W₀, it took 0.15 eV off the gap in the median, and up to 1.0."]}, "values": {"volume_Å3_per_atom": 36.02, "density_g_per_cm3": 6.62, "formation_energy_eV_per_atom": -0.391, "band_gap_eV": 0.71, "least_direct_gap_eV": 0.9, "magnetic_order": "none"}, "structure": {"cell": {"a": 8.824, "c": 7.403}, "sites": [["Tl", "4a", 0, 0, 0.25], ["In", "4b", 0, 0.5, 0.25], ["Te", "8h", 0.177, 0.677, 0]], "relaxed_in": "BEEF-vdW", "starting_structure": "a measured one from the Crystallography Open Database", "before_relaxation": {"space_group": "I4/mcm", "cell": {"a": 8.478, "c": 7.185}, "sites": [["Tl", "4a", 0, 0, 0.25], ["In", "4b", 0, 0.5, 0.25], ["Te", "8h", 0.18, 0.68, 0]]}}, "measured": ["Measured at an unlisted temperature: a = 8.478 Å and c = 7.185 Å (Banys et al., Materials Letters 9, 269, 1990; COD 1537729). The relaxed volume is 11.6% larger. In the measured cell, the relaxed fractional coordinates put every atom within 0.04 Å of its measured place."], "notes_on_the_results": {"notes": ["Relaxed TlInTe₂: space group I4/mcm, 8 atoms in the primitive cell, 36.02 Å³ per atom, 6.62 g/cm³", "Neighbours: Tl has 2 Tl at 3.70 Å (180° apart). In has 4 Te at 2.88 Å [InTe₄ tetrahedron, angles 100 to 114°]. Te has 2 In at 2.88 Å (80° apart). The shortest In–In distance is 3.70 Å.", "The strongest bonds, judged by their lengths, form chains, and the shortest contact between those is Tl–Te at 3.74 Å.", "Formation energy: −0.391 eV per atom, from hcp Tl (space group P6_3/mmc), tetragonal In (space group I4/mmm) and trigonal Te (space group P3_121).", "Magnetism: no moments survive from a start with parallel spins.", "Band gap (BEEF-vdW): 0.71 eV, indirect, from the zone-boundary point k = (1, 0, 0) to a point near k = (0.5, 0.5, 0.27). The least direct gap is 0.90 eV, at a point near k = (1, 0, 0.07). Spin–orbit coupling, which is left out, may narrow or close this gap. In our tests on 202 insulators with thallium, pooled over methods from PBE and r²SCAN to hybrids and G₀W₀, it took 0.15 eV off the gap in the median, and up to 1.0. Here k is in the reciprocal axes of the conventional cell."]}, "run_times": {"this_calculation": ["VASP, BEEF-vdW single point (8 atoms, 3×3×3 k-mesh, spin-polarised, light settings): 49 s on 16 vCPUs (Intel Xeon).", "The learned potential PET-OMat, finite-difference Hessian to precondition DFT's relaxation, 2 runs (8 atoms): 9 to 10 s each on 4 vCPUs (AMD EPYC).", "VASP, BEEF-vdW relaxation, 2 runs (8 atoms): 2.6 min (3×3×3 k-mesh, 4 steps) and 3.3 min (4×4×4 k-mesh, 3 steps) on 16 vCPUs.", "VASP, BEEF-vdW single point with band energies (8 atoms, 4×4×4 k-mesh, bands at 76 k-points): 2.5 min on 16 vCPUs (Intel Xeon).", "Together these used 2.5 vCPU-hours."]}}